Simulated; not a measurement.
{"formula": "Fe2AlO4", "space_group": "I-4m2", "property": "a calculation that gave no result", "of": {"calculation": "spin-polarised G₀W₀", "settings": {"start": "HSE06"}}, "method": {"name": "spin-polarised G₀W₀, for the crystal as relaxed in r²SCAN+U (U = 2.5 eV on Fe)", "program": "VASP 6.6.1"}, "notes": ["The remaining notes are on the crystal's structure and ground state.", "In our tests on oxides, the gap in r²SCAN with a U missed measured ones by 0.5 eV on average, and was about as often too wide as too narrow.", "r²SCAN+U can choose the wrong magnetic order, or give one to a crystal that really has none.", "With a U, an order of the d orbitals can distort a crystal far more than it really does."], "caution": "The crystal's structure or ground state is in some doubt; see the notes after the results.", "structure": {"cell": {"a": 5.88, "c": 8.252}, "sites": [["Fe", "8i", 0.2445, 0, 0.3742], ["Al", "2a", 0, 0, 0], ["Al", "2c", 0, 0.5, 0.25], ["O", "8i", 0.2482, 0, 0.1271], ["O", "8i", 0.2542, 0, 0.6231]], "relaxed_in": "r²SCAN+U (U = 2.5 eV on Fe)", "starting_structure": "a calculated one from the Materials Project"}, "ground_state": {"method": "r²SCAN+U", "program": "our DFT code", "energy_above_hull_meV_per_atom": 63, "magnetic_order": "antiferromagnetic", "kind_of_order_is_decided_in_this_method": false}, "notes_on_the_results": {"notes": ["In so large a cell the basis's effect is found with parallel spins, and with those r²SCAN+U settled in another state.", "The remaining notes are on the crystal's structure and ground state.", "The crystal's structure is within 0.1 Å of space group Fd-3m.", "The crystal's relaxation began in space group Fd-3m with 14 atoms in the primitive cell, and didn't keep that symmetry.", "Another structure of this formula, one from the Materials Project in space group Imma, which starts out like the crystal and relaxes to a lower minimum, lies 6 meV per atom below the crystal.", "Against the structure on which the magnetic orders were first compared, the lowest one's relaxation shifts atoms by up to 0.04 Å."]}, "run_times": {"this_calculation": ["VASP, G₀W₀@r²SCAN+U quasiparticle energies with their ground state (14 atoms, 4 k-points, 384 bands, 100 eV screening cutoff, spin-polarised): 4.1 min on 16 vCPUs (AMD EPYC)."]}}